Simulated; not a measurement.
{"formula": "MgAu12Zn6", "space_group": "R-3", "property": "relaxed structure and formation energy", "method": {"name": "r²SCAN", "program": "dft", "known_error": "On alloys and other crystals with few anions or none in our tests, it missed measured formation enthalpies by 0.05 eV per atom and volumes by 1.5% on average. Its competing phases and elements may have used any of our builds. Put on one zero, their energies agreed within 0.13 meV per atom in nine of ten, but about one magnetic run in fifty ended in another state."}, "notes": ["A learned potential took the relaxation's first steps, and DFT finished it. No distortion of lower symmetry was looked for, except any that an order of spins or orbitals brings, so the crystal may be unstable against one.", "The values with spin–orbit coupling rest on a further run, with no atom moved. All the others leave it out.", "The hull is built from a list of measured and predicted phases of these elements, in the same method. Most of those were relaxed by a learned potential and then loosely by DFT, which in a few left the potential's cell as it was.", "In our tests the cohesive energies of 22 transition metals missed by 0.4 eV per atom on average, and a compound carries its elements' errors in proportion.", "The states at the Fermi level are averaged over about 0.1 eV.", "A label such as Au1 counts that element's sites, in the structure's order.", "The formation energy is relative to hcp Mg, fcc Au and hcp Zn.", "Our list of phases has no other structure of this formula, so none was compared."], "values": {"formation_energy_eV_per_atom": -0.22, "energy_above_hull_meV_per_atom": 23, "cohesive_energy_eV_per_atom": 2.94, "band_gap_eV": 0.0, "states_at_fermi_level_per_eV_per_atom": 0.28, "unenhanced_sommerfeld_coefficient_mJ_per_K2_per_mol_of_atoms": 0.65, "density_g_per_cm3": 14.8, "volume_Å3_per_atom": 16.42, "magnetic_order": "none", "formation_energy_with_spin_orbit_eV_per_atom": -0.23, "band_gap_with_spin_orbit_eV": 0.0, "states_at_fermi_level_with_spin_orbit_per_eV_per_atom": 0.29, "dimensions_of_bonding": 3, "is_polar": false, "nearest_neighbours_Å": {"Au–Zn": 2.68, "Mg–Au": 2.92}, "neighbours": {"Mg": "12 Au at 2.92 Å [cuboctahedron]", "Au1": "4 Zn at 2.68 to 3.04 Å, 7 Au at 2.78 to 3.06 Å and 1 Mg at 2.92 Å [cuboctahedron]", "Au2": "5 Zn at 2.71 to 2.89 Å, 6 Au at 2.78 to 3.06 Å and 1 Mg at 2.92 Å [cuboctahedron]", "Zn": "9 Au at 2.68 to 3.04 Å and 3 Zn (2 at 2.81 and 1 at 3.02 Å) [cuboctahedron]"}, "lowest_mixture_of_other_formulas": [{"formula": "Au5Zn3", "space_group": "Ibam", "share_of_atoms": 0.632, "formation_energy_eV_per_atom": -0.192, "structure_is_from": "the Materials Project"}, {"formula": "MgAu3", "space_group": "Cmcm", "share_of_atoms": 0.21, "formation_energy_eV_per_atom": -0.409, "structure_is_from": "the Materials Project"}, {"formula": "AuZn", "space_group": "P2_13", "share_of_atoms": 0.158, "formation_energy_eV_per_atom": -0.232, "structure_is_by_analogy": true}], "energy_above_that_mixture_meV_per_atom": 23}, "structure": {"cell": {"a": 12.41, "c": 7.017}, "sites": [["Mg", "3a", 0, 0, 0], ["Au", "18f", 0.0027, 0.1379, 0.3381], ["Au", "18f", 0.0633, 0.5068, 0.6729], ["Zn", "18f", 0.0275, 0.7493, 0.3239]], "relaxed_in": "r²SCAN", "before_relaxation": {"source": "a calculated one from the Alexandria database", "space_group": "R-3", "cell": {"a": 12.614, "c": 7.032}, "sites": [["Mg", "3a", 0, 0, 0], ["Au", "18f", 0.0004, 0.1368, 0.3374], ["Au", "18f", 0.0641, 0.5074, 0.6719], ["Zn", "18f", 0.0283, 0.7506, 0.3262]]}}, "notes_on_the_results": {"notes": ["The AuZn in the mixture lies 10 meV per atom below a measured form, which is in space group Pm-3m (COD 1510322).", "No lower state came from starting with parallel spins."]}, "run_times": {"relaxation_and_ground_state": ["The learned potential PET-MAD, first guess at the structure, which DFT may not use (19 atoms): 12 s on 4 vCPUs (AMD EPYC).", "r²SCAN single point, 2 runs (19 atoms): 43 s (5×5×5 k-mesh, light settings) and 54 s (32 k-points, spin-polarised) on 4 vCPUs (Intel Xeon).", "r²SCAN single point, 3 runs (19 atoms): from 6 s (5×5×5 k-mesh, spin-polarised, light settings) to 29 s (7×7×7 k-mesh) on 16 vCPUs, summing to 45 s.", "r²SCAN relaxation, 2 runs (19 atoms, 4 steps): 21 s (135 k-points) and 49 s (7×7×7 k-mesh) on 16 vCPUs (Intel Xeon).", "r²SCAN single point with band energies (19 atoms, 175 k-points, bands at 146 k-points): 15 s on 16 vCPUs (AMD EPYC).", "r²SCAN single point with density of states (19 atoms, 4×4×4 k-mesh, 8×8×8 k-mesh for the density of states): 21 s on 16 vCPUs (Intel Xeon).", "r²SCAN+SOC single point with density of states (19 atoms, 4×4×4 k-mesh, 8×8×8 k-mesh for the density of states): 57 s on 16 vCPUs (Intel Xeon).", "Together these used 63 vCPU-minutes."]}}